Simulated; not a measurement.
{"formula": "CaMn3(P2O7)2", "space_group": "P2_1/c", "property": "magnetic ground state among collinear orders", "method": {"name": "r²SCAN+U (U = 1.7 eV on Mn)", "program": "dft", "known_error": "On oxides and halides with a U in our tests, it told rightly whether a magnet has a net moment or is an antiferromagnet in 158 of 184, missed measured ordered moments by 0.3 μB on average, and gave an order to 10 of 11 that really have none. Its competing phases and elements may have used any of our builds. Put on one zero, their energies agreed within 0.13 meV per atom in nine of ten, but about one magnetic run in fifty ended in another state."}, "notes": ["The moments are spins alone, and a site's is that within a sphere whose radius is about 0.4 of its atom's shortest bond.", "A label such as Mn1 counts that element's sites, in the structure's order.", "In our tests on oxides of divalent Mn or Ni, the gap in r²SCAN with a U was mostly too narrow, by up to 1.8 eV."], "caution": "Some of these results are doubtful; see the notes after them.", "values": {"magnetic_order": "ferrimagnetic", "kind_of_order_is_decided_in_this_method": false, "net_moment_μB_per_formula_unit": 5.0, "magnetisation_T": 0.22, "site_moments_μB": {"Mn1": -4.25, "Mn2": 4.27, "O6": 0.04}, "list_of_orders": [{"order": "the ground state's order (spins opposed in all of the Mn1–Mn2 pairs at 3.24 Å, all at 4.85 Å and none of the Mn2–Mn2 pairs at 5.25 Å)", "energy_meV_per_magnetic_atom": -3.7}, {"order": "spins opposed in all of the Mn1–Mn2 pairs at 3.24 Å, all at 4.85 Å and all of the Mn2–Mn2 pairs at 5.25 Å", "energy_meV_per_magnetic_atom": -3.6}, {"order": "spins opposed in all of the Mn1–Mn2 pairs at 3.24 Å, none at 4.85 Å and all of the Mn2–Mn2 pairs at 5.25 Å", "energy_meV_per_magnetic_atom": -3.3}, {"order": "parallel spins", "energy_meV_per_magnetic_atom": 0}]}, "structure": {"cell": {"a": 7.589, "b": 7.719, "c": 9.598, "beta": 111.56}, "sites": [["Ca", "2a", 0, 0, 0], ["Mn", "2b", 0.5, 0, 0], ["Mn", "4e", 0.3071, 0.1198, 0.4682], ["P", "4e", 0.1002, 0.0705, 0.706], ["P", "4e", 0.3707, 0.7054, 0.1898], ["O", "4e", 0.097, 0.5297, 0.799], ["O", "4e", 0.119, 0.1992, 0.5934], ["O", "4e", 0.1735, 0.6142, 0.1724], ["O", "4e", 0.2257, 0.1188, 0.8685], ["O", "4e", 0.3149, 0.6246, 0.6062], ["O", "4e", 0.4655, 0.5845, 0.113], ["O", "4e", 0.4802, 0.7173, 0.3573]], "relaxed_in": "r²SCAN+U (U = 1.7 eV on Mn)", "starting_structure": "a calculated one from the Materials Project"}, "ground_state": {"method": "r²SCAN+U", "program": "dft", "energy_above_hull_meV_per_atom": 10}, "notes_on_the_results": {"notes": ["By their coarse meshes of k-points, the list's energies can be several meV off.", "The magnetic order is undecided, since the lowest states are too close to rank with confidence. One of them has opposed spins and no net moment, and the values are for another. Spins are opposed in all of the Mn1–Mn2 pairs at 3.24 Å and in none of the Mn2–Mn2 pairs at 3.32 Å.", "This is the lowest state found from 18 collinear starts. The list's distances and energies, per Mn, are from rougher runs with fewer k-points, on the structure relaxed from parallel spins. With the full k-points, and relaxed only where that promised a gain, this state lies 3.7 meV per Mn below parallel spins. Relaxing this order promised next to no gain, so its structure is the one to which the parallel start relaxed. The gap depends on the order: in r²SCAN+U and on the same k-points, another state, with opposed spins and no net moment, has a gap that is 0.08 eV wider. The list leaves out further states, from −3.1 up."]}}